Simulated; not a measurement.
{"formula": "Tb3GaO6", "space_group": "Cmc2_1", "property": "lattice thermal conductivity", "of": {"temperature_K": 300}, "method": {"name": "the phonons' Boltzmann equation with three-phonon, four-phonon and isotope scattering, and wave-like tunnelling between branches, on forces from r²SCAN", "program": "Our DFT code, phono3py 4.13 and FourPhonon 1.3, with our own scripts for the force constants", "known_error": "In our test of r²SCAN near 300 K on 44 crystals that are bonded in three dimensions, it lay typically 13% above single crystals' measured values and 50% above polycrystals', and one in ten was off by a factor of 2."}, "notes": ["The conductivity is a mean over directions, for the perfect lattice as it is at 0 K, whether or not that survives to this temperature.", "The force constants were fitted to the forces in 70 randomly displaced supercells, with Born charges found by perturbation theory in our DFT code with r²SCAN.", "The strongest bonds set the cubic forces' share, which says little of a loosely held atom.", "The carriers' medians are weighted by the heat that each mode carries, and that of the free path needn't be the product of the other two. These medians follow whichever modes still carry the heat, so more scattering can raise them.", "Branches are counted from the lowest at each wavevector.", "The phonons' mesh has 270 wavevectors, and a listed mode's share of the heat is that of all its equivalent wavevectors together. The modes nearest Γ also stand for the longer waves that the mesh misses, so their shares, and those of the lowest frequencies, depend on the mesh.", "Tunnelling between branches is in the conductivity, and is left out of the shares of the heat and of the medians.", "The 4f levels of Tb, which scatter phonons and hold heat in a real crystal, are left out.", "An element's sites are numbered in the order in which the structure lists them.", "Wavevectors q are in the reciprocal axes of the conventional cell.", "Our tests of these vibrations against measurement had no crystal with a partly filled 4f shell in the core.", "The remaining notes are on the crystal's structure and ground state.", "Tb is calculated as trivalent, with its 4f electrons held in the core, so their moment and levels are left out. Its PAW file is pslibrary's, regenerated with an added f projector that was set by agreement with VASP.", "Tb's filled 4f level can really lie above the anions' bands, and narrow the gap greatly.", "The gap in r²SCAN is usually too narrow, unless a real 4f level lies inside it."], "values": {"conductivity_W_per_m_K": 5.8, "conductivity_by_axis_W_per_m_K": {"a": 5.4, "b": 4.7, "c": 7.2}, "isotopically_pure_conductivity_W_per_m_K": 5.8, "conductivity_in_100_nm_grains_W_per_m_K": 3.4, "conductivity_by_axis_within_one_100_nm_grain_W_per_m_K": {"a": 3.2, "b": 2.9, "c": 4.3}, "frequency_below_which_heat_is_carried_in_100_nm_grains_cm-1": {"50%": 65, "90%": 187}, "percent_of_heat_by_the_lowest_three_branches_in_100_nm_grains": 64, "lattice_thermal_diffusivity_mm2_per_s": 2.3, "isochoric_heat_capacity_MJ_per_m3_K": 2.46, "heat_carriers": {"median_free_path_nm": 72, "median_speed_km_per_s": 2.7, "median_lifetime_ps": 20, "percent_of_heat_capacity_that_carries_half_the_heat": 0.49}, "frequency_below_which_heat_is_carried_cm-1": {"50%": 53, "90%": 137}, "percent_of_heat_by_frequency_cm-1": {"0 to 50": 47, "50 to 75": 28, "75 to 100": 9, "100 to 125": 4, "125 to 150": 4, "150 to 175": 2, "175 to 200": 1, "200 to 225": 1, "over 225": 4}, "percent_of_heat_by_branch": {"1": 20, "2": 32, "3": 26, "4": 5, "5": 2, "6": 1, "7 to 60": 15}, "modes_that_carry_the_most_heat": [{"branch": 3, "at": "q = (0, 0, 1/9)", "equivalent_wavevectors": 2, "frequency_cm-1": 42, "speed_km_per_s": 6.1, "lifetime_ps": 57, "percent_of_heat": 6.4}, {"branch": 3, "at": "q = (1/5, 0, 0)", "equivalent_wavevectors": 2, "frequency_cm-1": 43, "speed_km_per_s": 5.6, "lifetime_ps": 44, "percent_of_heat": 4.7}, {"branch": 2, "at": "q = (1/5, 0, 1/9)", "equivalent_wavevectors": 4, "frequency_cm-1": 34, "speed_km_per_s": 3.2, "lifetime_ps": 70, "percent_of_heat": 4.4}, {"branch": 3, "at": "q = (1/5, 0, 1/9)", "equivalent_wavevectors": 4, "frequency_cm-1": 55, "speed_km_per_s": 5.1, "lifetime_ps": 22, "percent_of_heat": 3.4}, {"branch": 2, "at": "q = (1/5, 1/3, 0)", "equivalent_wavevectors": 4, "frequency_cm-1": 39, "speed_km_per_s": 3.1, "lifetime_ps": 49, "percent_of_heat": 3.4}, {"branch": 3, "at": "q = (0, 1/3, 1/9)", "equivalent_wavevectors": 4, "frequency_cm-1": 65, "speed_km_per_s": 5.1, "lifetime_ps": 15, "percent_of_heat": 2.9}, {"branch": 3, "at": "q = (0, 1/3, 0)", "equivalent_wavevectors": 2, "frequency_cm-1": 56, "speed_km_per_s": 5.3, "lifetime_ps": 20, "percent_of_heat": 2.9}, {"branch": 2, "at": "q = (1/5, 1/3, 1/9)", "equivalent_wavevectors": 8, "frequency_cm-1": 43, "speed_km_per_s": 2.8, "lifetime_ps": 28, "percent_of_heat": 2.8}], "heat_capacity_weighted_anharmonic_linewidth_percent_of_frequency": 1.9, "cubic_forces_at_classical_thermal_displacements_percent_of_harmonic": 16, "four_phonon_percent_of_heat_carrying_phonons_scattering": 5, "tunnelling_percent_of_conductivity": 6}, "structure": {"cell": {"a": 8.885, "b": 11.135, "c": 5.429}, "sites": [["Tb", "4a", 0, 0.1026, 0], ["Tb", "8b", 0.1929, 0.3946, 0.0473], ["Ga", "4a", 0, 0.3071, 0.5786], ["O", "4a", 0, 0.2841, 0.2439], ["O", "4a", 0, 0.4606, 0.7187], ["O", "8b", 0.1573, 0.237, 0.7549], ["O", "8b", 0.1601, 0.0158, 0.2747]], "relaxed_in": "r²SCAN", "starting_structure": "a measured one from the Crystallography Open Database"}, "ground_state": {"method": "r²SCAN", "program": "our DFT code", "energy_above_hull_meV_per_atom": 0, "magnetic_order_without_4f_moments": "none"}, "notes_on_the_results": {"notes": ["The conductivity would be 5% higher without four-phonon scattering, and unchanged in the relaxation-time approximation.", "Our own correction for the longest sound waves, which phono3py's mesh samples poorly, gives 17% of the conductivity.", "The grains' walls are taken to scatter every phonon. The conductivity in grains includes 0.35 W/(m K) of tunnelling, which was calculated again with the walls' scattering added to the modes' widths. The values by axis within one grain include tunnelling.", "Tunnelling isn't calculated again for the mean values without four-phonon scattering and with one isotope of each element, but is held at 0.35 W/(m K).", "By the fitted force constants, the lowest optical mode at Γ is 75 cm⁻¹, with 81% of its kinetic energy on Tb (63% on Tb2 and 17% on Tb1) and 13% on Ga; and the lowest mode of the waves that double the cell, at q = (1/2, 1/2, 0), is 60 cm⁻¹, with 84% of its kinetic energy on Tb (44% on Tb2 and 40% on Tb1). A mode can be low because its atoms are heavy, so these shares needn't show which atom is held most loosely.", "A separate calculation of its harmonic spectrum, by frozen waves, found no imaginary mode at its own wavevectors."]}, "run_times": {"this_property": ["Drawing of randomly displaced supercells: 2 s on 4 vCPUs (Intel Xeon).", "Our DFT code, r²SCAN single point, 68 runs: from 6 s (60 atoms, 6 k-points) to 42 s (100 atoms, 4 k-points) on 16 vCPUs (AMD EPYC), summing to 15 min.", "Our DFT code, r²SCAN single point, 6 runs (60 atoms, 4 k-points): 23 to 26 s each on 4 vCPUs (AMD EPYC), summing to 2.5 min.", "Our DFT code, r²SCAN DFPT permittivity and Born charges with their ground state (20 atoms, 48 k-points, 96-point k-mesh for the field's response in a reduced basis): 2.5 min on 16 vCPUs (AMD EPYC).", "phono3py and FourPhonon, phonon Boltzmann transport with three-phonon scattering and randomly sampled four-phonon processes, after a fit of force constants to given forces (20 atoms, 270 three-phonon q-points): 5.3 min on 16 vCPUs (AMD EPYC).", "Together these used 6.2 vCPU-hours."]}}